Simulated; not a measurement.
{"formula": "K2Pb2S3", "space_group": "I2_13", "property": "spin–orbit splittings at the band edges", "method": {"name": "r²SCAN with spin–orbit coupling", "program": "dft", "known_error": "In our tests on 11 semiconductors with no atom heavier than tellurium, r²SCAN's split-off energies were typically 5% under the measured ones (in Carrier and Wei, arXiv:cond-mat/0403409), while its gaps are usually too narrow, and its spin splittings have had only one test against measurement (Sakano et al., arXiv:1205.3005)."}, "notes": ["The bands, and so the gap, were made self-consistent with spin–orbit coupling, with no atom moved.", "Coordinates of k are in the reciprocal axes of the conventional cell.", "The remaining notes are on the crystal's structure and ground state.", "Without spin–orbit coupling, the gap in r²SCAN+rVV10 of a compound of Pb, Bi or Po can be far wider than the real one, as it is in PbTe and Bi₂Te₃.", "With spin–orbit coupling a gap in r²SCAN+rVV10 is usually too narrow, so it needn't be nearer the real one than the gap without."], "values": {"r²SCAN_gap_without_the_coupling_eV": 1.91, "r²SCAN_gap_with_the_coupling_eV": 1.22, "valence_top_at": "near k = (0.75, 0.17, 0.25)", "conduction_bottom_at": "near k = (0.94, 0, 0.02)", "valence_spin_splitting_meV": 140, "conduction_spin_splitting_meV": 68, "conduction_spin_splitting_coefficient_α_eV_Å": 0.78}, "structure": {"cell": {"a": 9.415}, "sites": [["K", "8a", 0.0538, 0.0538, 0.0538], ["Pb", "8a", 0.2789, 0.2789, 0.2789], ["S", "12b", 0.3398, 0, 0.25]], "relaxed_in": "r²SCAN+rVV10", "starting_structure": "a calculated one, made by putting other elements into a structure from the Materials Project or the Crystallography Open Database and relaxing it with the learned potential PET-OMat"}, "ground_state": {"method": "r²SCAN+rVV10", "program": "dft", "energy_above_hull_meV_per_atom": 44, "magnetic_order": "none"}, "notes_on_the_results": {"notes": ["Without the coupling, neither edge is a threefold level that lies clear of the other bands, so no split-off energy is given.", "Spins at the valence edge: the band's two branches lie 140 meV apart. The edge is a valley away from the k-points at which time reversal makes them meet, so it has no linear coefficient. Of such points the band comes nearest to the edge at H, 96 meV lower, near which its branches part by 2αk, with α of 0.55 eV Å in every direction.", "Spins at the conduction edge: the band's two branches lie 68 meV apart. The edge lies 0.044 Å⁻¹ from H, where time reversal makes them meet, and 16 meV lower than the band there. Near H they part by 2αk, with a linear coefficient α of 0.78 eV Å in every direction. The spins point towards the point or away from it, in a radial pattern. Their component along any one axis makes up at most 33% of their squared length, with each direction of k weighted by its splitting squared. Rashba's pattern makes up 0% of the spins' squared length, with the same weights.", "The remaining notes are on the crystal's structure and ground state.", "The crystal lies 44 meV per atom above another structure of this formula, one from our own calculations in space group Fdd2."]}, "run_times": {"this_property": ["r²SCAN single point, 2 runs (14 atoms): 7 s (3×3×3 k-mesh) and 17 s (5×5×5 k-mesh) on 4 vCPUs.", "r²SCAN single point with band energies, 2 runs (14 atoms, 3×3×3 k-mesh): 10 s (bands at 18 k-points) and 12 s (bands at 25 k-points) on 4 vCPUs (AMD EPYC).", "r²SCAN+SOC single point with band energies (14 atoms, 3×3×3 k-mesh, with a search for the band edges over many further k-points): 43 s on 16 vCPUs (Intel Xeon).", "Together these used 15 vCPU-minutes."]}}